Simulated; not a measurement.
{"formula": "Rb2Cd3Cl8", "space_group": "C2/m", "property": "orbital make-up of the electronic states", "method": {"name": "r²SCAN+rVV10, with Löwdin's projections of the states", "program": "our DFT code", "known_error": "In our tests on 61 crystals, our DFT code and VASP agreed within 0.05 eV on a centre and 1 point on a share nine times in ten, but another choice of orbitals often changes a share by 10 to 60% of itself, and typically moves a centre by 0.1 eV, or by 0.3 for an early metal's d and 0.7 for a metal's p."}, "notes": ["Our DFT code projects the states on free atoms' orbitals, made orthogonal by Löwdin's method, and our own script averages over energy, so counts and shares are approximate.", "A shell's centre is the mean energy of the middle 80% of its filled states, over all its element's atoms, and its marks are the means around their 10% and 90% points. Its count includes its share of the bonds, so a formally empty shell has one too.", "In our tests against measurement (in arXiv:1505.05245 and arXiv:2007.11150), r²SCAN put the d states of Zn and Cd 1.6 to 3.2 eV too high.", "Energies are from the valence-band top, and states are counted down to −17 eV. A shell may have gaps between its marks, so its centre is a mean and needn't be a level. Weight in a distant band can pull a mark far out, and the centre too.", "The shares of the highest filled and the lowest empty state are means over any states that are degenerate with them. Those within 0.3 eV can differ, since a flatter band nearby can outweigh that state.", "These states are calculated without spin–orbit coupling, which would split Rb 4p.", "The remaining notes are on the crystal's structure and ground state.", "The gap of a halide in r²SCAN+rVV10 is typically 25 to 35% too narrow, by our tests."], "caution": "Some of these results are doubtful; see the notes after them.", "structure": {"cell": {"a": 15.538, "b": 7.809, "c": 6.774, "beta": 107.77}, "sites": [["Rb", "4i", 0.2641, 0, 0.8301], ["Cd", "2a", 0, 0, 0], ["Cd", "4h", 0, 0.2595, 0.5], ["Cl", "4i", 0.0979, 0, 0.4015], ["Cl", "4i", 0.3909, 0, 0.5401], ["Cl", "8j", 0.0963, 0.2323, 0.8898]], "relaxed_in": "r²SCAN+rVV10", "starting_structure": "a calculated one from the Open Quantum Materials Database"}, "values": {"filled_shells": {"Rb 4p": {"electrons_per_atom": 6.0, "centre_eV": -8.43, "lower_mark_eV": -8.5, "upper_mark_eV": -8.4}, "Cd 4d": {"electrons_per_atom": 10.0, "centre_eV": -6.3, "lower_mark_eV": -6.5, "upper_mark_eV": -5.8}, "Cl 3p": {"electrons_per_atom": 5.7, "centre_eV": -1.15, "lower_mark_eV": -2.9, "upper_mark_eV": -0.3}}, "shares_within_0.3_eV_of_the_valence_band_top_percent": {"Cl 3p": 94, "Cd 4d": 5, "the rest": 1}, "shares_within_0.3_eV_of_the_conduction_band_bottom_percent": {"Cl 3p": 12, "the rest": 88}, "shares_of_the_highest_filled_state_percent": {"Cl 3p": 93, "Cd 4d": 7}, "shares_of_the_lowest_empty_state_percent": {"Cl 3p": 9, "the rest": 91}}, "ground_state": {"method": "r²SCAN+rVV10", "program": "our DFT code", "energy_above_hull_meV_per_atom": 34, "magnetic_order": "none"}, "notes_on_the_results": {"notes": ["The highest energy at which Rb 4p holds most of the states is −8.30 eV, and the next band begins 1.70 eV above that.", "The rest of the states lies in shells that aren't named, such as most elements' outer s, or in no orbital, as between the atoms. At the conduction-band bottom it is so large that the named shells are a poor description. Most metals' empty p shells aren't projected on, so their neighbours' counts and shares take in part of that weight."]}, "run_times": {"this_property": ["Our DFT code, r²SCAN+rVV10 single point with density of states (13 atoms, 4×4×4 k-mesh, 576-point k-mesh for the density of states): 40 s on 16 vCPUs (Intel Xeon)."]}}